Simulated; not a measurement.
{"series": "Wet etching by HF, with 1 further water molecule: Si–NHSiH₃, with NH₂ or OH on the centre", "what_changes": "the number of OH groups on the centre", "about": "These values are gathered from the members' own records, and the series may have further members that aren't given here. A pair of members is compared in the methods that have both. The methods disagree on it if two put it in opposite orders, each by more than any stated margin, and it's otherwise too close to tell if one is within that margin. Signs are counted likewise. A percentage is null where the mean size is within the margin. Agreement between methods doesn't show that they're right.", "quantities": [{"quantity": "the free-energy barrier at 25 °C, in kJ/mol, as the largest rise from the separate reactants, their complex or an intermediate", "methods_and_checks": ["Each cluster is a free molecule, whose name gives the bond that breaks after a dash, or as atoms 1 and 2 of its SMILES, and one step's rate isn't a film's etch rate. The functionals' values are def2-TZVPD single points by PySCF 2.15.1, in SMD water unless another continuum is named, on B3LYP-D4's structures, which a learned potential proposed, and with B3LYP-D4's vibrations. Any CCSD(T) is Psi4 1.11's DLPNO, with MP2's correction to the basis limit and ωB97M-V's solvation. The separate reactants are the cluster alone, and the etchant with its waters, each at 1 mol/L but for water, which is pure. Every method's barrier is along the path whose top is the lowest found by ωB97M-V, though it may start from a minimum beside that path, and every method's highest free energy is on that same path, which needn't be the lowest by the other methods. These calculations missed their check against measurements. ωB97M-V's barriers are 13 kJ/mol (17%) off on average for molecules in water, and order 49 of 53 clearly different pairs rightly, but its differences are about as far off as the measured ones are large. Against films' etch rates it's 27 kJ/mol (30%) off for Si, Ge and their compounds, and 44 (54%) too low for metals' oxides. It orders only 24 of 35 clear pairs of films rightly, and wrongly makes nitride faster than silica in dilute HF, and Ge slower than Si in H₂O₂."]}, {"quantity": "the path's highest free energy above the separate reactants at 25 °C, in kJ/mol", "methods_and_checks": ["Each cluster is a free molecule, whose name gives the bond that breaks after a dash, or as atoms 1 and 2 of its SMILES, and one step's rate isn't a film's etch rate. The functionals' values are def2-TZVPD single points by PySCF 2.15.1, in SMD water unless another continuum is named, on B3LYP-D4's structures, which a learned potential proposed, and with B3LYP-D4's vibrations. Any CCSD(T) is Psi4 1.11's DLPNO, with MP2's correction to the basis limit and ωB97M-V's solvation. The separate reactants are the cluster alone, and the etchant with its waters, each at 1 mol/L but for water, which is pure. Every method's barrier is along the path whose top is the lowest found by ωB97M-V, though it may start from a minimum beside that path, and every method's highest free energy is on that same path, which needn't be the lowest by the other methods. These calculations missed their check against measurements. ωB97M-V's barriers are 13 kJ/mol (17%) off on average for molecules in water, and order 49 of 53 clearly different pairs rightly, but its differences are about as far off as the measured ones are large. Against films' etch rates it's 27 kJ/mol (30%) off for Si, Ge and their compounds, and 44 (54%) too low for metals' oxides. It orders only 24 of 35 clear pairs of films rightly, and wrongly makes nitride faster than silica in dilute HF, and Ge slower than Si in H₂O₂."], "members": [{"member": "Si(NH₂)₂(OH)–NHSiH₃", "ωB97M-V": 21.4, "PBE0-D3(BJ)": 17.9, "r²SCAN-D4": 9.3, "LC-ωPBE-D3(BJ)": 18.3, "CCSD(T)": 24.4, "ωB97M-V in C-PCM": 30.6}, {"member": "Si(OH)₃–NHSiH₃", "ωB97M-V": 61.7, "PBE0-D3(BJ)": 63.7, "r²SCAN-D4": 55.7, "LC-ωPBE-D3(BJ)": 63.3, "CCSD(T)": 70.2, "ωB97M-V in C-PCM": 65.5}], "agreement": {"margin": 4.0, "all methods": {"on_each_member's_sign": {"agree": 2, "disagree": 0}, "on_each_pair's_order": {"agree": 1, "disagree": 0}}, "PBE0-D3(BJ) against ωB97M-V": {"on_each_member's_sign": {"agree": 2, "disagree": 0}, "on_each_pair's_order": {"agree": 1, "disagree": 0}, "mean_difference": -0.75, "mean_absolute_difference_as_percent_of_the_mean_size": 6.6, "mean_absolute_difference_in_changes_between_members_as_percent_of_their_mean_size": 13.6}, "r²SCAN-D4 against ωB97M-V": {"on_each_member's_sign": {"agree": 2, "disagree": 0}, "on_each_pair's_order": {"agree": 1, "disagree": 0}, "mean_difference": -9.05, "mean_absolute_difference_as_percent_of_the_mean_size": 21.8, "mean_absolute_difference_in_changes_between_members_as_percent_of_their_mean_size": 15.1}, "LC-ωPBE-D3(BJ) against ωB97M-V": {"on_each_member's_sign": {"agree": 2, "disagree": 0}, "on_each_pair's_order": {"agree": 1, "disagree": 0}, "mean_difference": -0.75, "mean_absolute_difference_as_percent_of_the_mean_size": 5.7, "mean_absolute_difference_in_changes_between_members_as_percent_of_their_mean_size": 11.7}, "CCSD(T) against ωB97M-V": {"on_each_member's_sign": {"agree": 2, "disagree": 0}, "on_each_pair's_order": {"agree": 1, "disagree": 0}, "mean_difference": 5.75, "mean_absolute_difference_as_percent_of_the_mean_size": 13.8, "mean_absolute_difference_in_changes_between_members_as_percent_of_their_mean_size": 13.6}, "ωB97M-V in C-PCM against ωB97M-V": {"on_each_member's_sign": {"agree": 2, "disagree": 0}, "on_each_pair's_order": {"agree": 1, "disagree": 0}, "mean_difference": 6.5, "mean_absolute_difference_as_percent_of_the_mean_size": 15.6, "mean_absolute_difference_in_changes_between_members_as_percent_of_their_mean_size": 13.4}}}, {"quantity": "the free energy of the whole reaction with the neutral reagent, between separate molecules with no explicit water at 25 °C, in kJ/mol", "methods_and_checks": ["Each cluster is a free molecule, whose name gives the bond that breaks after a dash, or as atoms 1 and 2 of its SMILES, and one step's rate isn't a film's etch rate. The functionals' values are def2-TZVPD single points by PySCF 2.15.1, in SMD water unless another continuum is named, on B3LYP-D4's structures, which a learned potential proposed, and with B3LYP-D4's vibrations. Any CCSD(T) is Psi4 1.11's DLPNO, with MP2's correction to the basis limit and ωB97M-V's solvation. The separate reactants are the cluster alone, and the etchant with its waters, each at 1 mol/L but for water, which is pure.", "Against eight measured equilibria, ωB97M-V's net reactions are 28 kJ/mol (109%) too favourable for the four in which HF replaces a borate's OH, and 6 (47%) off on average for the rest.", "Against the NBS tables (Wagman et al., J. Phys. Chem. Ref. Data 11, Suppl. 2, 1982), ωB97M-V in SMD hydrates a lone HF 14 kJ/mol (43%) too weakly, and a water 4 kJ/mol (16%) too strongly, which by itself makes the side with HF too high."], "members": [{"member": "Si(NH₂)₂(OH)–NHSiH₃", "ωB97M-V": -82.7, "PBE0-D3(BJ)": -78.6, "r²SCAN-D4": -87.0, "LC-ωPBE-D3(BJ)": -78.6, "CCSD(T)": -80.7, "ωB97M-V in C-PCM": -83.0}, {"member": "Si(OH)₃–NHSiH₃", "ωB97M-V": -71.6, "PBE0-D3(BJ)": -68.0, "r²SCAN-D4": -76.7, "LC-ωPBE-D3(BJ)": -66.6, "CCSD(T)": -71.5, "ωB97M-V in C-PCM": -73.3}], "agreement": {"margin": 4.0, "all methods": {"on_each_member's_sign": {"agree": 2, "disagree": 0}, "on_each_pair's_order": {"agree": 1, "disagree": 0}}, "PBE0-D3(BJ) against ωB97M-V": {"on_each_member's_sign": {"agree": 2, "disagree": 0}, "on_each_pair's_order": {"agree": 1, "disagree": 0}, "mean_difference": 3.85, "mean_absolute_difference_as_percent_of_the_mean_size": 5.0, "mean_absolute_difference_in_changes_between_members_as_percent_of_their_mean_size": 4.5}, "r²SCAN-D4 against ωB97M-V": {"on_each_member's_sign": {"agree": 2, "disagree": 0}, "on_each_pair's_order": {"agree": 1, "disagree": 0}, "mean_difference": -4.7, "mean_absolute_difference_as_percent_of_the_mean_size": 6.1, "mean_absolute_difference_in_changes_between_members_as_percent_of_their_mean_size": 7.2}, "LC-ωPBE-D3(BJ) against ωB97M-V": {"on_each_member's_sign": {"agree": 2, "disagree": 0}, "on_each_pair's_order": {"agree": 1, "disagree": 0}, "mean_difference": 4.55, "mean_absolute_difference_as_percent_of_the_mean_size": 5.9, "mean_absolute_difference_in_changes_between_members_as_percent_of_their_mean_size": 8.1}, "CCSD(T) against ωB97M-V": {"on_each_member's_sign": {"agree": 2, "disagree": 0}, "on_each_pair's_order": {"agree": 1, "disagree": 0}, "mean_difference": 1.05, "mean_absolute_difference_as_percent_of_the_mean_size": 1.4, "mean_absolute_difference_in_changes_between_members_as_percent_of_their_mean_size": 17.1}, "ωB97M-V in C-PCM against ωB97M-V": {"on_each_member's_sign": {"agree": 2, "disagree": 0}, "on_each_pair's_order": {"agree": 1, "disagree": 0}, "mean_difference": -1.0, "mean_absolute_difference_as_percent_of_the_mean_size": 1.3, "mean_absolute_difference_in_changes_between_members_as_percent_of_their_mean_size": 12.6}}}]}